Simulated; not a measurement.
{"formula": "Sc8CTe4Se3", "space_group": "R-3m", "property": "electric field gradients and quadrupole couplings", "method": {"name": "r²SCAN", "program": "dft", "known_error": "In our tests on 74 crystals, 83 quadrupole couplings of various elements lay typically 10% from the measured ones, and within 25% four times in five, though small ones can be far off."}, "notes": ["The gradients are for atoms at rest. Vzz is the tensor's principal value of largest size. A coupling is the size of eQVzz/h, for the isotope's tabulated quadrupole moment Q (Stone, IAEA, INDC(NDS)-0833, 2021). A site's number counts its element's sites in the structure's order.", "Spin–orbit coupling is left out, which can move the gradients at and beside Te. In our tests it moved some heavy elements' by next to nothing, and Bi's in Bi₂Se₃ by over half."], "caution": "Some of these results are doubtful; see the notes after them.", "values": {"sites": {"Sc1": {"Vzz_1e21_V_per_m2": 0.47, "asymmetry": 0.0, "Vzz_axis": "along c", "isotope": "45Sc", "quadrupole_coupling_size_MHz": 2.5, "highest_NQR_line_MHz": 0.535}, "Sc2": {"Vzz_1e21_V_per_m2": -2.39, "asymmetry": 0.11, "Vzz_axis": "towards a neighbouring C", "isotope": "45Sc", "quadrupole_coupling_size_MHz": 12.7, "highest_NQR_line_MHz": 2.72}, "C": {"Vzz_1e21_V_per_m2": 0.02}, "Te1": {"Vzz_1e21_V_per_m2": 4.52, "asymmetry": 0.0}, "Te2": {"Vzz_1e21_V_per_m2": -8.67, "asymmetry": 0.95}, "Se": {"Vzz_1e21_V_per_m2": -4.15, "asymmetry": 0.99}}}, "structure": {"cell": {"a": 7.82, "c": 19.794}, "sites": [["Sc", "6c", 0, 0, 0.2613], ["Sc", "18h", 0.1453, 0.8547, 0.0652], ["C", "3a", 0, 0, 0], ["Te", "3b", 0, 0, 0.5], ["Te", "9d", 0.5, 0, 0.5], ["Se", "9e", 0.5, 0, 0]], "relaxed_in": "r²SCAN", "starting_structure": "a calculated one from the Alexandria database"}, "ground_state": {"method": "r²SCAN", "program": "dft", "energy_above_hull_meV_per_atom": 39, "magnetic_order": "none"}, "notes_on_the_results": {"notes": ["At C, Te1, Te2 and Se, a coarser mesh of k-points may change the gradient by up to a quarter, or by 0.04 × 10²¹ V/m² where it is small.", "At C the asymmetry comes out as 0.00. Only Vzz is given as a value, and it shows only that the gradient is near zero, since in a metal so small a one may be mostly the k-mesh's noise.", "Where the asymmetry is near 1, Vzz's sign and axis say little."]}, "run_times": {"this_property": ["r²SCAN single point with electric field gradients, 2 runs (16 atoms): 8 s (320 k-points) and 14 s (8×8×8 k-mesh) on 16 vCPUs (AMD EPYC)."]}}